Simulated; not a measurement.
{"formula": "W3Mo5", "space_group": "Pmm2", "property": "Bader charges", "method": {"name": "r²SCAN, with Bader's analysis of the density", "program": "our DFT code", "known_error": "In our tests on over 100 crystals, our DFT code's and VASP's mean charges of an element differed by 0.01 e in the median, and by about 0.3 e at most, in perchlorates, where our DFT code's match a calculation with all the electrons."}, "notes": ["Sites are numbered by element in the order of the structure's list, and are given only where an element's atoms differ by 0.05 e or more.", "A Bader charge is not an oxidation state: in a salt it's usually smaller, and in an alloy it also counts how the atoms share the space.", "Our own script averages the atoms' charges, and gives any maximum of the density on a bond between two like atoms of a non-metal or metalloid to those atoms.", "Electrons between the atoms, as in an electride, count as an atom's unless the density has a maximum there.", "The values leave out spin–orbit coupling."], "structure": {"cell": {"a": 3.158, "b": 4.467, "c": 8.929}, "sites": [["W", "1a", 0, 0, 0], ["W", "1b", 0, 0.5, 0.2506], ["W", "1c", 0.5, 0, 0.2508], ["Mo", "1a", 0, 0, 0.5008], ["Mo", "1b", 0, 0.5, 0.7502], ["Mo", "1c", 0.5, 0, 0.7504], ["Mo", "1d", 0.5, 0.5, 0.0002], ["Mo", "1d", 0.5, 0.5, 0.5009]], "relaxed_in": "r²SCAN", "starting_structure": "a calculated one from the Alexandria database"}, "values": {"mean_charges_e": {"W": -0.08, "Mo": 0.05}, "charges_of_unlike_sites_e": {"Mo1": 0.05, "Mo2": 0.04, "Mo3": 0.02, "Mo4": 0.08, "Mo5": 0.05}, "mean_basin_volumes_Å3": {"W": 16.3, "Mo": 15.4}}, "ground_state": {"method": "r²SCAN", "program": "our DFT code", "energy_above_hull_meV_per_atom": 7, "magnetic_order": "none"}, "run_times": {"this_property": ["Our DFT code, r²SCAN single point with Bader charges (8 atoms, 704 k-points): 55 s on 4 vCPUs (AMD EPYC)."]}}